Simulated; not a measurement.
{"fragment": "Ti", "formula": "Ti", "face": "Ti₅Si₃(0001)", "about": "Part of a network of reactions for the thermal atomic layer deposition of Ti5Si3 on itself. The slab was cut from the crystal at rev-vdW-DF2's lattice (a = 7.444, c = 5.105 Å), and is 7.7 Å thick, with its lowest 53% of atoms held and Si and Ti outermost. In rev-vdW-DF2 it had the lowest surface energy of 13 endings of 3 low-index faces that aren't polar, each in its smallest cell, at chemical potentials midway between those of the film's equilibria with its two neighbouring solids. It's a magnet in rev-vdW-DF2, with up to 0.3 μB on an atom, and the learned potentials that proposed its structures take no spin. In rev-vdW-DF2's tests of this slab with Cl, CO and an adatom, a finer k-mesh than the energies' moved an energy of adsorption by up to 0.005 eV (0.2%), and more held layers by 0.08 eV (3.8%), where the percentages are of those energies' mean size. The moments lie in the slab's held underside, and the calculated crystal has none. They vary by a few μB a cell with the method and the k-mesh, at little cost in energy. r²SCAN+rVV10 would make the clean slab a stronger magnet, and 10 meV an atom lower than without spin, but that state isn't used.", "method": "Plane-wave PAW DFT. rev-vdW-DF2 made the structures and vibrations, from starts that learned potentials proposed, and r²SCAN+rVV10, optB88-vdW and RPBE are single points on those structures. optB88-vdW is close kin to rev-vdW-DF2, so their agreement shows little, and RPBE has no dispersion, so it binds large fragments too weakly. A star marks what is adsorbed. Each fragment is alone in its cell on a clean face, where a film that grows is crowded and rough. Energies are electronic, with no zero-point energy unless they say so. The slab is Ti54Si36, with its lowest 48 atoms held, in a cell of 1.44 nm² by 22.5 Å, with a dipole correction. Its k-mesh is 2×2 shifted for structures and 3×3 shifted for energies, which are extrapolated from a Gaussian smearing of 0.2 eV. Each energy had a search for lower electronic states. rev-vdW-DF2's also tested for a magnet, and the other methods have spin only where it found one. Free molecules and solids were relaxed in rev-vdW-DF2 too, in cells and meshes of their own, and each method has one cutoff for them and the slab. Atoms count as bonded within 1.22 times the sum of their covalent radii plus 0.1 Å, and hollows of different stacking aren't told apart. Wavenumbers are with the slab held still, so by the reduced mass the stretch of a bond to one of its atoms is too low, by up to about half where that atom is much the lighter.", "search": "The learned potential PET-MAD relaxed 32 starts, which were made by docking it at random sites. Another learned potential relaxed 48 more starts. DFT relaxed 2 of the proposed structures.", "known_errors": ["Against 9 binding energies of H, O and small molecules on Ru, Rh and Ir, derived from measurements, the mean absolute error was 0.33 eV (29% of the mean size) in rev-vdW-DF2, 0.49 (43%) in r²SCAN+rVV10, 0.33 (29%) in optB88-vdW and 0.29 (25%) in RPBE. In rev-vdW-DF2, all of them were too strong. RPBE's error is mostly that of NH₃ and two alkanes, which it binds too weakly or not at all. In rev-vdW-DF2, 7 differences between them of over 0.2 eV (0.61 on average) were 25% off, and 100% had the right sign. So rev-vdW-DF2 missed our pass mark (0.2 eV and 25%, with differences under 50% off and 85% right in sign). Trends between faces are barely tested. No measured case had a halogen, a precursor or a large ligand, or was on Mo or a compound.", "A random 75 early fragments were searched again, about three times as hard and from another seed. In rev-vdW-DF2 that found a state over 0.1 eV lower (3% of a mean formation energy) in 6 of them, by at most 0.8 eV. The larger ones among them had had about 50 to 65 starts on PET-MAD, where later ones have 112."], "formation_energy_eV": {"reaction": "Ti(solid) → Ti*", "rev-vdW-DF2": 0.0, "r²SCAN+rVV10": 0.03, "optB88-vdW": 0.03, "RPBE": -0.03, "range": "0.06 eV, of values near zero (0.03 eV without RPBE)", "signs": "too near zero to tell"}, "in_rev-vdW-DF2": {"bonded": "Ti to 3 Si and 4 Ti", "bonds_to_the_slab_Å": {"Ti1–Ti(s)": [2.49, 3.16, 3.16, 3.16], "Ti1–Si(s)": [2.57, 2.57, 2.57]}, "bader_charge_e": 0.87, "work_function_eV": {"clean": 4.54, "with_it": 4.17}, "d_band_centre_of_the_bonded_atoms_when_clean_eV": 1.02, "moment_of_the_cell_μB": {"clean": 2.07, "with_it": 5.57}, "largest_move_of_a_slab_atom_Å": 0.14, "wavenumbers_cm-1": "175 175 228", "poses_and_their_eV_above_it_on_the_structures_mesh": [["Ti to 3 Si and 4 Ti", 0.0], ["Ti to 1 Si and 3 Ti", 1.04]], "structure_Å": "Ti1 0.00 0.00 1.21; Ti(s) 0.00 0.00 -1.28; Ti(s) -2.14 1.84 -0.21; Ti(s) 2.66 0.94 -0.21; Ti(s) -0.52 -2.78 -0.21; Si(s) -2.15 -0.83 0.06; Si(s) 0.36 2.27 0.06; Si(s) 1.79 -1.45 0.06"}, "notes_on_the_results": {"doubts": ["It has no spin in r²SCAN+rVV10, which would make the slab a stronger magnet. Its energy includes rev-vdW-DF2's change with spin less the clean slab's, of -0.09 eV."]}, "run_times": ["a search for a fragment's poses with the learned potential PET-MAD (91 atoms): 132 s on 16 vCPUs (Intel Xeon).", "relaxations with a learned potential, and not DFT (91 atoms): 5 s on one shared H100.", "rev-vdW-DF2 relaxation of a slab, 3 runs (90 to 91 atoms): 341 to 486 s each on 16 vCPUs (AMD EPYC, Intel Xeon).", "rev-vdW-DF2 single point on a slab, with a search for lower electronic states, 5 runs (90 to 91 atoms): 70 to 2,087 s each on 16 vCPUs (AMD EPYC, Intel Xeon).", "r²SCAN+rVV10 single point on a slab, with a search for lower electronic states, 2 runs (90 to 91 atoms): 170 to 187 s each on 16 vCPUs (AMD EPYC).", "optB88-vdW single point on a slab, with a search for lower electronic states, 2 runs (90 to 91 atoms): 476 to 1,603 s each on 16 vCPUs (AMD EPYC, Intel Xeon).", "RPBE single point on a slab, with a search for lower electronic states, 2 runs (90 to 91 atoms): 799 to 1,066 s each on 16 vCPUs (AMD EPYC, Intel Xeon).", "rev-vdW-DF2 force constants of an adsorbate by finite differences in the DFT code (91 atoms): 213 s on 16 vCPUs (AMD EPYC)."]}